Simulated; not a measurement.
{"formula": "La3Mn2Sn7", "space_group": "Cmmm", "property": "orbital make-up of the electronic states", "method": {"name": "r²SCAN, with Löwdin's projections of the states", "program": "our DFT code", "known_error": "In our tests on 61 crystals, our DFT code and VASP agreed within 0.05 eV on a centre and 1 point on a share nine times in ten, but another choice of orbitals often changes a share by 10 to 60% of itself, and typically moves a centre by 0.1 eV, or by 0.3 for an early metal's d and 0.7 for a metal's p."}, "notes": ["Our DFT code projects the states on free atoms' orbitals, made orthogonal by Löwdin's method, and our own script averages over energy, so counts and shares are approximate.", "A shell's centre is the mean energy of the middle 80% of its filled states, over all its element's atoms, and its marks are the means around their 10% and 90% points. Its count includes its share of the bonds, so a formally empty shell has one too.", "Energies are from the Fermi level, and states are counted down to −12 eV, or −17 for La 5d, Sn 5s and Sn 5p. A shell may have gaps between its marks, so its centre is a mean and needn't be a level. Weight in a distant band can pull a mark far out, and the centre too.", "Densities of states are of both spins, and are converged to about 5%, except beside narrow peaks and in dips. Those at the Fermi level are averaged over about 0.1 eV, so beside a steep edge they take in its tail.", "The rest of the states lies in shells that aren't named, such as most elements' outer s, or in no orbital, as between the atoms. Most metals' empty p shells aren't projected on, so their neighbours' counts and shares take in part of that weight.", "The d shell of La is wide enough to take in part of the neighbours' states, so its weight in the filled states and at the Fermi level can be too high.", "The f shell of La is empty in the free atom, so its count is mixed in from other states, and its weight in the filled states and at the Fermi level depends much on the projection.", "These states are calculated without spin–orbit coupling, which would split Sn 5p.", "The remaining notes are on the crystal's structure and ground state.", "r²SCAN puts grey tin, the reference for Sn, about 0.1 eV per atom too far below white tin, the metal (against the real difference in Mehl et al., arXiv:2010.07168). So a metal's formation energy can be about 0.1 eV too high for each Sn atom, as our fit to measured intermetallics also finds, with a wide scatter. That changes its energy above the hull only where elemental Sn is a competing phase.", "r²SCAN can give a metal moments that are too large, or that the real one lacks, and can choose the wrong order."], "caution": "The crystal's structure or ground state is in some doubt; see the notes after the results.", "values": {"filled_shells": {"La 5d": {"electrons_per_atom": 2.2, "centre_eV": -2.37, "lower_mark_eV": -7.3, "upper_mark_eV": -0.4}, "La 4f": {"electrons_per_atom": 0.2, "centre_eV": -1.3, "lower_mark_eV": -4.4, "upper_mark_eV": -0.2}, "Mn 3d": {"electrons_per_atom": 5.7, "centre_eV": -2.97, "lower_mark_eV": -4.1, "upper_mark_eV": -1.0}, "Sn 5s": {"electrons_per_atom": 1.4, "centre_eV": -7.48, "lower_mark_eV": -9.4, "upper_mark_eV": -3.5}, "Sn 5p": {"electrons_per_atom": 2.7, "centre_eV": -2.7, "lower_mark_eV": -6.3, "upper_mark_eV": -0.8}}, "states_at_the_fermi_level_per_eV_per_atom": 0.43, "mean_states_per_eV_per_atom_in_ranges_from_the_fermi_level": {"−1.5 to 0 eV": 0.54, "−0.3 to 0 eV": 0.47, "0 to 0.3 eV": 0.52, "0 to 1.5 eV": 0.84}, "shares_at_the_fermi_level_percent": {"Sn 5p": 36, "La 5d": 25, "Mn 3d": 21, "La 4f": 7, "Sn 5s": 6, "the rest": 5}, "states_at_the_fermi_level_per_eV_per_atom_of_its_element": {"La 5d": 0.42, "La 4f": 0.12, "Mn 3d": 0.54, "Sn 5s": 0.046, "Sn 5p": 0.27}}, "structure": {"cell": {"a": 4.735, "b": 28.35, "c": 4.745}, "sites": [["La", "2a", 0, 0, 0], ["La", "4j", 0, 0.3171, 0.5], ["Mn", "4i", 0, 0.128, 0], ["Sn", "2c", 0.5, 0, 0.5], ["Sn", "4i", 0, 0.2208, 0], ["Sn", "4i", 0, 0.4132, 0], ["Sn", "4j", 0, 0.0866, 0.5]], "relaxed_in": "r²SCAN", "starting_structure": "a guess, made by putting other elements into another crystal's structure, and relaxing or resizing it with learned potentials"}, "ground_state": {"method": "r²SCAN", "program": "our DFT code", "energy_above_hull_meV_per_atom": 46, "magnetic_order": "antiferromagnetic"}, "notes_on_the_results": {"notes": ["Within 1.5 eV of the Fermi level the density of states, per eV and atom and averaged over about 0.1 eV, is highest (2.93) at the upper end of that range. Within 1.5 eV of the Fermi level it is lowest (0.43) at the Fermi level.", "The remaining notes are on the crystal's structure and ground state.", "In its magnetic order, a distortion strains the crystal by up to 0.3% and shifts atoms by up to 0.02 Å, which is averaged out in the structure that is given."]}, "run_times": {"this_property": ["Our DFT code, r²SCAN single point with density of states (24 atoms, 108 k-points, 500-point k-mesh for the density of states, spin-polarised): 2.2 min on 16 vCPUs (AMD EPYC)."]}}